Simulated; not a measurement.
{"formula": "Cs3CrF7", "space_group": "Pbam", "property": "Bader charges", "method": {"name": "r²SCAN+U (U = 1 eV on Cr), with Bader's analysis of the density", "program": "our DFT code", "known_error": "In our tests on over 100 crystals, our DFT code's and VASP's mean charges of an element differed by 0.01 e in the median, and by about 0.3 e at most, in perchlorates, where our DFT code's match a calculation with all the electrons."}, "notes": ["Sites are numbered by element in the order of the structure's list, and are given only where an element's atoms differ by 0.05 e or more.", "A Bader charge is not an oxidation state: in a salt it's usually smaller, and in an alloy it also counts how the atoms share the space.", "Our own script averages the atoms' charges, and gives any maximum of the density on a bond between two like atoms of a non-metal or metalloid to those atoms.", "The remaining notes are on the crystal's structure and ground state.", "In our tests on five chlorides and bromides, the gap in r²SCAN with a U was up to 1.5 eV too narrow. We have tested no fluoride, whose gap may be several eV too narrow.", "r²SCAN+U can choose the wrong magnetic order, or give one to a crystal that really has none.", "With a U, an order of the d orbitals can distort a crystal far more than it really does."], "caution": "The crystal's structure or ground state is in some doubt; see the notes after the results.", "structure": {"cell": {"a": 8.31, "b": 8.39, "c": 6.26}, "sites": [["Cs", "2a", 0, 0, 0], ["Cs", "4h", 0.1902, 0.3091, 0.5], ["Cr", "2c", 0, 0.5, 0], ["F", "2b", 0, 0, 0.5], ["F", "4g", 0.1528, 0.3431, 0], ["F", "8i", 0.1112, 0.6066, 0.208]], "relaxed_in": "r²SCAN+U (U = 1 eV on Cr)", "starting_structure": "a measured one from the Crystallography Open Database"}, "values": {"mean_charges_e": {"Cs": 0.93, "Cr": 2.32, "F": -0.73}, "charges_of_unlike_sites_e": {"F1": -0.89, "F2": -0.7, "F3": -0.7}, "mean_basin_volumes_Å3": {"Cs": 34.5, "Cr": 6.3, "F": 15.5}}, "ground_state": {"method": "r²SCAN+U", "program": "our DFT code", "energy_above_hull_meV_per_atom": 0, "magnetic_order": "ferromagnetic", "kind_of_order_is_decided_in_this_method": false}, "notes_on_the_results": {"notes": ["The remaining notes are on the crystal's structure and ground state.", "The crystal's structure is within 0.1 Å of space group P4/mbm.", "The crystal's relaxation began in space group P4/mbm with 22 atoms in the primitive cell, and didn't keep that symmetry.", "The magnetic order is undecided, since the lowest states are too close to rank with confidence."]}, "run_times": {"this_property": ["Our DFT code, r²SCAN+U single point with Bader charges (22 atoms, 108 k-points, spin-polarised): 57 s on 16 vCPUs (AMD EPYC)."]}}